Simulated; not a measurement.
{"formula": "SrAu2S2", "space_group": "I4_1/amd", "property": "doping limits", "method": {"name": "r²SCAN+rVV10 supercells of the charged native defects, at one k-point, corrected for their size, and set against HSE06's band edges", "program": "VASP 6.6.1, with our DFT code for the band edges and the permittivity, and pydefect 0.10.1 for the correction", "known_error": "Where two crystals' limits differed by 0.75 eV or more, the one with the lower value had reached the higher measured carrier density in 26 of 26 p-type pairs, mostly against three oxides, and 36 of 47 n-type ones, and in wide gaps the limits can be too hopeful by 0.7 eV or more."}, "notes": ["The limits are from vacancies of Sr, Au and S; interstitial Sr, Au and S; the antisites S on Sr, S on Au, Sr on S, Sr on Au, Au on S and Au on Sr. Net charges are in brackets, with any spin. With its electrons paired, each is taken at its usual charges, or, if it has none, at growing charges of both signs, up to one that is too great for it, and beyond 4 only as far as its ions' full charges lead. Unpaired electrons are tried where one of those states has a level for them. A listed state needn't be the defect's stable one anywhere in the gap, and at a high charge may include carriers that the host traps beside it. The supercell has 50 atoms, and its images lie 11.6 Å apart. There, at one mean-value k-point, away from Γ, VASP relaxed 66 defect structures with PBEsol, and then, with r²SCAN+rVV10, each defect's best at each charge that it held. A relaxation stops, often at its first step in the second functional, once it is predicted to gain under 4 meV more in the first or 8 meV in the second, and that gain is counted. One that runs out of steps may have up to 50 meV left. The size correction (after Kumagai and Oba) uses a static permittivity of 10.6 to 13.2 by axis.", "A limit is the Fermi level at which the first of these native defects costs nothing, and says nothing of whether a dopant dissolves or is shallow.", "The remaining notes are on the crystal's structure and ground state.", "The gap in r²SCAN+rVV10 is typically 20 to 30% too narrow, by our tests.", "With spin–orbit coupling a gap in r²SCAN+rVV10 is usually too narrow, so it needn't be nearer the real one than the gap without."], "structure": {"origin_choice": 2, "cell": {"a": 6.139, "c": 12.59}, "sites": [["Sr", "4a", 0, 0.75, 0.125], ["Au", "8d", 0, 0, 0.5], ["S", "8e", 0, 0.25, 0.1123]], "relaxed_in": "r²SCAN+rVV10", "starting_structure": "a calculated one, made by putting other elements into a structure from the Materials Project or the Crystallography Open Database and relaxing it with the learned potential PET-OMat"}, "values": {"host_band_gap_eV": 2.43, "p_type_limit_above_valence_band_eV": null, "n_type_limit_below_conduction_band_eV": 0.92, "growth_for_these_limits": "the only one that competing phases leave"}, "ground_state": {"method": "r²SCAN+rVV10", "program": "our DFT code", "energy_above_hull_meV_per_atom": 6, "magnetic_order": "none"}, "notes_on_the_results": {"notes": ["Aligned by the mean electrostatic potential, HSE06's valence-band top lies 0.41 eV below r²SCAN+rVV10's, and its conduction-band bottom 0.23 eV above r²SCAN+rVV10's, whose gap is 1.79 eV with the supercell's settings. These values leave out spin–orbit coupling, which narrows the ground state's gap by 0.19 eV. In compounds of Au, HSE06's gap may err either way, and the limits with it, which we haven't checked. The chemical potentials are bounded by the crystal's competing phases, calculated in our DFT code with r²SCAN+rVV10 at 0 K. Any lower form of its own formula is ignored. These energies put the crystal 6 meV per atom above its competing phases of other formulas, which is within the functional's error, so it is taken as level with them, which narrows the chemical potentials' range or fixes them.", "p-type limit: not settled, since the whole cell rearranged around one form of Sr on S (4+), which might pin first. The structures that did settle put it at 0.01 eV or more, counted from the valence-band top into the gap. With the Fermi level at that value, interstitial Au (+) costs nothing. This is with chemical potentials, counted from the elements at 0 K, of −4.80 eV for Sr, 0.00 eV for Au and −0.18 eV for S, in equilibrium with elemental Au, solid AuS from our own calculations and solid SrS from the Materials Project.", "In that growth, with the Fermi level at the valence-band top, the formation energies, in the order in which the donors would pin it, are −0.01 eV for interstitial Au (+), 0.32 eV for interstitial Au (2+, spin 1/2), 0.52 eV for interstitial Sr (2+), 0.32 eV for Sr on Au (+), 1.51 eV for the S vacancy (2+), 3.25 eV for Sr on S (4+), 0.82 eV for Au on S (+), 0.86 eV for Au on Sr (+), 1.83 eV for Sr on S (2+), 2.92 eV for Sr on S (3+, spin 1/2), 0.98 eV for S on Au (+), 2.97 eV for S on Sr (2+), 1.60 eV for the S vacancy (+, spin 1/2) and 1.61 eV for interstitial Sr (+, spin 1/2). Where a defect costs more at a greater charge, by these energies it never takes that charge with the Fermi level in the gap. For Sr on S (+) there is only a rough estimate from PBEsol, by which it would pin the Fermi level later. Interstitial Au (+) has 2 S at 2.35 Å, and 2 Au atoms have moved 1.1 Å away from it.", "n-type limit: 0.92 eV, counted from the conduction-band bottom into the gap. With the Fermi level there, the Sr vacancy (2−) costs nothing. This is in the same growth. The limit depends on how stable solid AuS really is, for which only a predicted structure was used.", "In that growth, with the Fermi level at the conduction-band bottom, the formation energies, in the order in which the acceptors would pin it, are −1.84 eV for the Sr vacancy (2−), −0.91 eV for the Au vacancy (−), −0.46 eV for Au on Sr (−), −0.69 eV for S on Sr (2−), −0.10 eV for S on Au (−), −0.30 eV for S on Au (3−), −0.12 eV for S on Au (2−, spin 1/2), 0.49 eV for interstitial S (2−), 1.16 eV for interstitial S (3−, spin 1/2), 1.31 eV for Au on S (3−), 0.63 eV for S on Sr (−, spin 1/2), 1.36 eV for the S vacancy (2−), 2.14 eV for the S vacancy (3−, spin 1/2), 1.54 eV for Au on S (2−, spin 1/2), 1.21 eV for interstitial S (−, spin 1/2), 1.61 eV for the S vacancy (−, spin 1/2) and 1.83 eV for Au on S (−). Where a defect costs more at a greater charge, by these energies it never takes that charge with the Fermi level in the gap. For S on Sr (4−), Sr on S (2−) and Sr on S (4−) there is only a rough estimate from PBEsol, by which each would pin the Fermi level later. Around the Sr vacancy (2−), its 6 nearest S (at first 2.99 to 3.07 Å away) move about 0.1 Å outwards.", "Interstitial Au (3+), S on Sr (4+), S on Sr (+), S on Sr (3+), S on Au (3+), S on Au (2+), Au on S (3+) and Au on S (2+) are left out, since each doesn't hold that charge here, and takes electrons from the valence band or from distant atoms. Whether a defect holds a charge was tested only in PBEsol or r²SCAN, so a state that is left out might be held with the Fermi level between r²SCAN's band edge and HSE06's. A hole or an electron in a wide orbital that is made of a band's own states is taken to move with that band's edge from r²SCAN to HSE06. The formation energies above include that change, which is 0.41 eV for interstitial Au (2+, spin 1/2), 0.82 eV for S on Sr (2+) and 0.41 eV for Sr on S (3+, spin 1/2)."]}, "run_times": {"this_property": ["Our DFT code, r²SCAN single point, 2 runs (10 atoms): 11 s (36 k-points) and 11 s (144 k-points) on 4 vCPUs (AMD EPYC).", "Our DFT code, r²SCAN single point with band energies, 2 runs (10 atoms, 36 k-points): 9 s (bands at 19 k-points) and 16 s (bands at 49 k-points) on 4 vCPUs (AMD EPYC).", "Our DFT code, HSE06 single point with band energies (10 atoms, 75 k-points, bands at 2 k-points): 58 s on 16 vCPUs (AMD EPYC).", "Our DFT code, r²SCAN single point with band energies (10 atoms, 75 k-points, bands at 4 k-points): 7 s on 4 vCPUs (AMD EPYC).", "Our DFT code, r²SCAN DFPT Γ-point phonons, permittivity and Born charges with their ground state (10 atoms, 75 k-points, further k-points of its own for the field's response): 44 s on 16 vCPUs (AMD EPYC).", "pydefect, finite-size charge corrections, 97 runs: 2 to 3 s each on 4 vCPUs, summing to 3.3 min.", "Its runs, timed or not, include those on the perfect crystal, and any on an element, but not those behind its hull of competing phases."]}}